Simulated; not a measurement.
{"film": "amorphous In–Ga–Zn oxide (In:Ga:Zn = 2:1:3)", "defect": "one added H", "method": "Plane-wave PAW DFT in VASP 6.6.1, with the potentials In_d, Ga_d_GW, Zn, O and H, at 450 eV, in a periodic amorphous cell of about 72 metal atoms, made self-consistent at the one k-point (¼, ¼, ¼). Each run begins with a rough one in PBEsol, which in a charged cell gives a BRMIX warning, as it starts from neutral atoms. Every run is a single point at a structure that r²SCAN relaxed in our DFT code, in a cell that a learned potential had quenched. A defect's structure is a minimum from a search about one site. It needn't be the lowest there, nor its charge the stable one. The cell has one defect for about 100 O, and a uniform background cancels any charge. Its O are matched to the perfect film's by the least movement, which also names any vacant site, and a distance from the defect is from the nearest of that site and its H. r²SCAN and LAK are meta-GGAs, and HSE06 is a screened hybrid. A shift is a core electron's binding energy, as XPS sees it, less its element's mean in the perfect cell. An initial-state shift has no hole, and is that of the depth of r²SCAN's 1s level, for the metals too. A shift with the hole comes from the cost in total energy of taking an electron from one atom's O 1s, In 3d, Ga 2p or Zn 2p shell and out of the cell, while the valence electrons relax, without spin, and the atoms and the other core electrons are held. That cost less the 1s level's depth is set against its mean over eight O, or two atoms of that metal, drawn at random from the perfect cell, and the difference is added to the initial-state shift. A defect's cell is aligned with the perfect one on the levels of the half of the atoms that lie furthest from the defect. The atoms described are any hydroxyl's O, the nearest metal to any H on metal and, where electrons are trapped, the nearby metal or pair of metals whose spheres gain most s electrons in r²SCAN. Beside an H, those must also match the metals that hold the electrons in our DFT code. If that leaves no O or no metal, the most changed one is added, which is that within 4 Å whose 1s level the defect moves most, up or down. In, Ga and Zn count as bonded to O within 2.65, 2.35 and 2.5 Å, and to H within 2.45, 2.2 and 2.25, and H to O within 1.3.", "film's_making": "The film is modelled by 7 cubic, periodic and stoichiometric cells of 162 atoms, with no surface and no hydrogen of their own. A learned potential cooled each from a melt, at 10 K/ps from 1,900 to 700 K, at no pressure. 3 more of this film's cells were dropped for beginning to crystallise. r²SCAN relaxed the cells to zero pressure, though a cube keeps a shear stress of about 1 GPa, and aged them: it put a vacancy (neutral, and +2) or a proton at each O, or a hydride beside each metal atom, relaxed, undid that and relaxed again, and kept any form that was over 0.04 eV lower with no O–O or metal–metal bond. A wider search can still find lower ones. A sputtered or ALD film isn't made so, and its structure may differ.", "known_errors": "An initial-state shift can have the wrong sign beside a defect: in our first 450 or so defects, r²SCAN's hole added 0.4 to 1.0 eV at a hydroxyl, and took 0.3 to 1.0 eV from a metal with trapped electrons, 0.2 ± 0.1 from a hydride's metal and 0.1 ± 0.2 from an O beside a vacancy. Beside a charged defect that was alone, with no free carriers, the shifts would be roughly 0.2 eV higher for each positive charge and lower for each negative one, which can be 100% of them, and that isn't added. The few drawn atoms leave the zero of the shifts with a hole unsure by about 0.04 eV, or 8% of a shift of 0.5 eV. In five defects' cells, a cutoff of 600 eV or four k-points moved r²SCAN's shifts by at most 0.01 eV, or 2% of their mean size. Between gases, such shifts were within about 5% of those of PySCF with all electrons, though each metal had only two or three gases. No larger cell was tried, and no second code has repeated a film.", "lab_check": "Against hydroxyls' measured O 1s shifts in eight crystalline hydroxides and oxyhydroxides, r²SCAN's were 14% (0.16 eV) off on average, mostly too small, which passes our bar of 25%. LAK's and HSE06's were 12% off. In amorphous InGaZnO₄, ZnGa₂O₄ and ZnAl₂O₄, seven separations of O 1s from a metal's line, less the same in that metal's own oxide, were 92% (0.23 eV) off in r²SCAN, which misses that bar, though the sources themselves scatter by 0.1 to 0.3 eV. The shifts of metal–metal bonds in GaSe and InSe had the right sign and were 33% too small, but are too few for a test. No shift at a vacancy or a hydride was checked.", "series": "XPS shifts: added H atoms in amorphous In–Ga–Zn oxide (In:Ga:Zn = 2:1:3)", "cell": {"name": "cell 1, site 143", "atoms_with_no_defect": "In24 Ga12 Zn36 O90", "side_Å": 12.56, "film's_density_g/cm³": 6.06}, "charge": "−1", "hydrogen_is": "a hydroxyl", "atoms_within_4_Å_of_the_defect_or_described_below,_by_their_numbers_in_this_cell,_xyz_in_Å": "H 162: 0.00 0.00 0.00; O 83: 0.49 0.27 -0.80; Zn 59: -0.35 -1.32 -2.11; Zn 37: -1.72 1.86 0.77; In 15: 1.97 1.84 0.35; In 8: -0.71 1.76 -2.17; Zn 66: 2.29 -0.91 -1.55; O 85: -0.61 -1.87 2.17; O 89: 2.99 -0.09 0.18; Zn 43: -0.16 -2.94 0.61; O 79: -1.81 -0.16 -2.40; O 81: 0.09 -2.94 -1.29; O 102: 0.86 2.96 -1.39; Zn 50: -2.70 -0.82 1.88; O 99: -2.61 -2.13 0.47; Ga 33: -0.03 -0.59 3.40; Zn 46: -2.84 -1.55 -1.31; O 161: -2.49 2.52 -1.07; O 98: 1.91 -0.57 3.13; O 136: 1.08 3.11 1.76; O 96: 1.22 -1.47 -3.24; In 10: 3.04 -1.62 1.62; O 143: -3.39 1.16 1.48; O 103: 0.09 1.24 3.76; O 73: 1.80 -3.32 1.21", "about_this_form": ["A wider search in r²SCAN has since found a lower form at this site and charge.", "In r²SCAN this form's highest filled level lies over the conduction edge or within 0.3 eV of it, so in a larger cell the band may take its electrons.", "Its H is bonded as at charge +1, and metals nearby trap the two further electrons. Except in Ga-rich films with no In, such forms nearly always lie over their site's form at +1 in HSE06, even with the Fermi level at the conduction edge."], "atoms": [{"line": "O 1s of atom 83", "is": "a hydroxyl's O", "neighbours_(and_how_many_O_each_metal_has)": "Zn at 2.23 Å (4 O), Zn at 2.28 Å (5 O), In at 2.35 Å (6 O), In at 2.44 Å (6 O); H at 0.974 Å", "from_the_defect_Å": 0.97, "in_the_perfect_film": "Zn at 1.88 Å (3 O), Zn at 2.07 Å (4 O), In at 2.24 Å (6 O), In at 2.39 Å (6 O)", "moved_from_there_Å": 0.65, "initial-state_shift_in_r²SCAN_eV": 1.09, "of_which_the_change_from_the_perfect_film_eV": 0.51, "shift_with_the_hole_eV": {"r²SCAN": 1.3, "LAK": 1.37, "HSE06": 1.27}}, {"line": "Zn 2p of atom 37", "is": "a metal with a share of the trapped electrons", "neighbours": "O at 1.94 and 2.10 Å; nearest metal Zn at 2.59 Å", "from_the_defect_Å": 2.65, "in_the_perfect_film": "O at 1.85, 1.88 and 2.09 Å; nearest metal In at 2.94 Å", "moved_from_there_Å": 0.83, "s_electrons_gained_in_r²SCAN": 0.11, "initial-state_shift_in_r²SCAN_eV": 1.05, "of_which_the_change_from_the_perfect_film_eV": -0.19, "shift_with_the_hole_eV": {"r²SCAN": -0.13, "LAK": -0.21, "HSE06": -0.27}}], "other_atoms_within_4_Å": {"columns": "the atom (and its neighbours), its distance from the defect in Å, its initial-state shift in r²SCAN, and the change in that from the perfect film, in eV", "rows": ["Zn 59 (4 O) 2.51 0.42 0.12", "In 15 (6 O) 2.72 0.59 -0.02", "In 8 (6 O) 2.88 0.25 -0.10", "Zn 66 (5 O, was 4 O) 2.91 -0.17 -0.34", "O 85 (GaZn3) 2.93 -0.31 -0.36", "O 89 (In3Zn) 2.99 0.10 -0.28", "Zn 43 (4 O, was 5 O) 3.01 -0.45 -0.03", "O 79 (InZn3) 3.01 0.31 0.13", "O 81 (InZn3) 3.21 -0.72 0.00", "O 102 (In4) 3.38 0.20 0.03", "Zn 50 (5 O) 3.39 -0.34 0.20", "O 99 (InZn2, was InZn3) 3.40 -1.02 -0.01", "Ga 33 (5 O, was 4 O) 3.45 -0.41 -0.23", "Zn 46 (4 O) 3.49 -0.12 -0.08", "O 161 (In3Zn2) 3.70 0.49 0.12", "O 98 (In2Ga) 3.71 -0.14 -0.19", "O 136 (In2GaZn) 3.73 0.25 -0.23", "O 96 (InZn3) 3.77 -0.33 -0.20", "In 10 (5 O) 3.81 0.07 -0.13", "O 143 (In2Zn2, was InZn2) 3.88 -0.07 -0.18", "O 103 (InGaZn) 3.96 -0.56 -0.33", "O 73 (InZn3) 3.96 -0.10 -0.10"]}, "initial-state_shifts_in_r²SCAN_of_the_cell's_89_O_other_than_a_hydroxyl's": {"mean_change_from_the_perfect_film_of_the_13_within_4_Å_eV": -0.12, "greatest_eV": {"here": 0.63, "at_the_same_sites_in_the_perfect_film": 0.59}, "number_over_+0.8_eV": {"here": 0, "at_the_same_sites_in_the_perfect_film": 0}}, "rough_addition_to_the_shifts_beside_the_defect_if_it_were_alone,_with_no_background_or_free_carriers,_as_a_point_charge_in_the_film's_calculated_static_permittivity_eV": -0.19, "mean_seconds_for_one_hole_on_16_vCPUs,_with_the_last_two_starting_from_r²SCAN's_orbitals": {"the start in PBEsol": 233, "r²SCAN": 446, "LAK": 566, "HSE06": 2962}, "run_times": ["r²SCAN ground state, with core levels and field gradients, in VASP, 2 runs (162 to 163 atoms): 709 to 945 s each on 16 vCPUs (AMD EPYC).", "single points with a core hole in r²SCAN, then LAK, then HSE06, in VASP, 2 runs (163 atoms): 3,162 to 5,256 s each on 16 vCPUs (AMD EPYC, Intel Xeon).", "LAK ground state, with core levels and field gradients, in VASP (163 atoms): 1,145 s on 16 vCPUs (Intel Xeon).", "HSE06 ground state, with core levels and field gradients, in VASP (163 atoms): 2,566 s on 16 vCPUs (AMD EPYC)."]}